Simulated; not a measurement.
{"formula": "Tl2Ni(H2P2O7)2·2H2O", "space_group": "P-1", "property": "orbital make-up of the electronic states", "method": {"name": "r²SCAN+U+rVV10 (U = 2.4 eV on Ni), with Löwdin's projections of the states", "program": "our DFT code", "known_error": "In our tests on eleven compounds of Cr to Ni, VASP's U, which acts on other orbitals than our DFT code's, gave the d states 1 to 9 points more of the valence edge, in one made the lowest empty state another band's, and moved the d states' centre up by up to 0.4 eV and the anion's p down by up to 0.6 in the five where those were compared, while another choice of orbitals often changes a share by 10 to 60% of itself."}, "notes": ["Our DFT code projects the states on free atoms' orbitals, made orthogonal by Löwdin's method, and our own script averages over energy, so counts and shares are approximate.", "A shell's centre is the mean energy of the middle 80% of its filled states, over all its element's atoms, and its marks are the means around their 10% and 90% points. Its count includes its share of the bonds, so a formally empty shell has one too.", "What a shell has below the lowest energy that is counted, as in the 2s bands of N, O and F, is left out, so its count can be short.", "Energies are from the valence-band top, and states are counted down to −12 eV, or −17 for Tl 6s. A shell may have gaps between its marks, so its centre is a mean and needn't be a level. Weight in a distant band can pull a mark far out, and the centre too.", "The U lowers the filled states of the shell that it acts on and raises the empty ones, so these figures depend on its size.", "The shares of the highest filled and the lowest empty state are means over any states that are degenerate with them. Those within 0.3 eV can differ, since a flatter band nearby can outweigh that state.", "The rest of the states lies in shells that aren't named, such as most elements' outer s, or in no orbital, as between the atoms. Most metals' empty p shells aren't projected on, so their neighbours' counts and shares take in part of that weight.", "These states are calculated without spin–orbit coupling, which would split Tl 6p.", "The remaining notes are on the crystal's structure and ground state.", "In our tests on oxides of divalent Mn or Ni, the gap in r²SCAN with a U was mostly too narrow, by up to 1.8 eV.", "With spin–orbit coupling a gap in r²SCAN+U+rVV10 is usually too narrow, so it needn't be nearer the real one than the gap without.", "r²SCAN+U+rVV10 can choose the wrong magnetic order, or give one to a crystal that really has none."], "caution": "The crystal's structure or ground state is in some doubt; see the notes after the results.", "values": {"filled_shells": {"Tl 6s": {"electrons_per_atom": 1.9, "centre_eV": -2.06, "lower_mark_eV": -4.7, "upper_mark_eV": -0.4}, "Tl 6p": {"electrons_per_atom": 0.4, "centre_eV": -3.32, "lower_mark_eV": -6.1, "upper_mark_eV": -1.2}, "Ni 3d": {"electrons_per_atom": 8.2, "centre_eV": -1.76, "lower_mark_eV": -4.7, "upper_mark_eV": -0.3}, "H 1s": {"electrons_per_atom": 0.4, "centre_eV": -7.41, "lower_mark_eV": -9.3, "upper_mark_eV": -4.4}, "P 3p": {"electrons_per_atom": 1.1, "centre_eV": -5.76, "lower_mark_eV": -9.3, "upper_mark_eV": -2.6}, "O 2p": {"electrons_per_atom": 5.0, "centre_eV": -3.44, "lower_mark_eV": -7.6, "upper_mark_eV": -0.9}}, "shares_within_0.3_eV_of_the_valence_band_top_percent": {"O 2p": 58, "Ni 3d": 30, "Tl 6s": 9, "P 3p": 1, "the rest": 2}, "shares_within_0.3_eV_of_the_conduction_band_bottom_percent": {"Ni 3d": 79, "O 2p": 7, "Tl 6p": 6, "P 3p": 2, "H 1s": 1, "the rest": 6}, "shares_of_the_highest_filled_state_percent": {"O 2p": 49, "Ni 3d": 28, "Tl 6s": 20, "the rest": 2}, "shares_of_the_lowest_empty_state_percent": {"Ni 3d": 52, "Tl 6p": 32, "O 2p": 3, "H 1s": 1, "the rest": 11}, "other_spins_edge_below_the_valence_band_top_eV": 0.05, "other_spins_edge_above_the_conduction_band_bottom_eV": 0.35, "top_and_bottom_have_opposite_spins": false}, "structure": {"cell": {"a": 6.87, "b": 7.221, "c": 7.588, "alpha": 80.85, "beta": 70.3, "gamma": 85.49}, "sites": [["Tl", "2i", 0.4102, 0.7844, 0.1981], ["Ni", "1a", 0, 0, 0], ["H", "2i", 0.1117, 0.3312, 0.803], ["H", "2i", 0.1097, 0.1931, 0.6603], ["H", "2i", 0.2406, 0.4681, 0.0513], ["H", "2i", 0.4118, 0.2279, 0.4342], ["P", "2i", 0.1488, 0.2286, 0.2713], ["P", "2i", 0.2689, 0.7027, 0.7372], ["O", "2i", 0.0406, 0.2244, 0.7886], ["O", "2i", 0.0946, 0.7324, 0.6346], ["O", "2i", 0.1842, 0.1104, 0.1162], ["O", "2i", 0.2368, 0.51, 0.8527], ["O", "2i", 0.2238, 0.1455, 0.432], ["O", "2i", 0.2496, 0.4238, 0.184], ["O", "2i", 0.2627, 0.8629, 0.8436], ["O", "2i", 0.4651, 0.7058, 0.558]], "relaxed_in": "r²SCAN+U+rVV10 (U = 2.4 eV on Ni)", "starting_structure": "a calculated one from the Materials Project"}, "ground_state": {"method": "r²SCAN+U+rVV10", "program": "our DFT code", "energy_above_hull_meV_per_atom": 0, "magnetic_order": "ferromagnetic", "kind_of_order_is_decided_in_this_method": false}, "notes_on_the_results": {"notes": ["The remaining notes are on the crystal's structure and ground state.", "The crystal's strongest bonds, judged by their lengths, formed layers before its relaxation, and now form a three-dimensional network.", "The magnetic order is undecided, since the lowest states are too close to rank with confidence.", "The gap depends on the order: in r²SCAN+U+rVV10 and on the same k-points, another state, with opposed spins and no net moment, has a gap that is 0.06 eV wider."]}, "run_times": {"this_property": ["Our DFT code, r²SCAN+U+rVV10 single point with density of states (31 atoms, 4×4×4 k-mesh, 576-point k-mesh for the density of states, spin-polarised): 4.0 min on 16 vCPUs (AMD EPYC)."]}}